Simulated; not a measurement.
{"formula": "LiPt2CdGa2", "space_group": "P-3m1", "property": "optical response and colour of a metal", "method": {"name": "r²SCAN", "program": "dft", "known_error": "In our tests on 21 metals, its reflectance near 633 nm missed the measured one by 4 percentage points in the median, but by 19 to 28 in copper, TiN and AuAl₂, and in an earlier test by 38 in VN."}, "notes": ["The spectrum is that of independent particles, without local fields or spin–orbit coupling. The free electrons' damping isn't calculated, but taken as 0.1 eV. The transitions between bands are smeared by 0.1 eV, and their lifetimes, which would smooth peaks and dips, are left out.", "A reflectance is a flat surface's at normal incidence, and the colour is that of its mirror reflection in daylight. They and ε are means over polarisations. The film is free-standing and has that mean ε, and the sunlight is AM1.5G. The sphere is far smaller than the wavelength, and a value for a range is a mean over photon energy.", "The lowest plasmon is taken as the first energy at which ε₁ rises through zero with an ε₂ under 2, or under 5 if that zero is sharp. The strongest peak of energy loss can lie far higher. Over 8 eV ε₁ often grazes zero, so the plasmon can be many eV wide, and another zero could have counted. Its energy hasn't been tested against measurement."], "values": {"unscreened_plasma_energy_of_free_electrons_eV": 7.47, "least_unscreened_plasma_energy_over_polarisations_eV": 6.7, "polarisation_of_plasmon_and_onset": "across c", "lowest_plasmon_eV": 13.36, "interband_onset_eV": null, "reflectance_percent": {"450 nm": 60, "550 nm": 76, "633 nm": 77, "650 nm": 78}, "permittivity_at_633_nm": {"ε1": -18, "ε2": 13}, "interband_ε2": {"0.5 eV": 62, "0.75 eV": 35, "1 eV": 27, "1.25 eV": 26, "1.5 eV": 24, "2 eV": 12, "3 eV": 6.4, "5 eV": 6.3}, "plasmonic_quality_−ε1/ε2_at_633_nm": 1.3, "colour_CIELAB": {"L*": 90, "a*": -4, "b*": 12, "C*": 13}, "sunlight_absorbed_by_an_opaque_piece_percent": 24, "daylight_through_a_10_nm_film_percent": 32, "width_of_hyperbolic_range_eV": 0.0, "absorption_of_a_small_sphere_in_water_um2_per_um3": {"400 to 700 nm": 25, "700 to 1350 nm": 2.8}, "mean_interband_ε2_from_800_to_2500_nm": 32}, "structure": {"cell": {"a": 4.352, "c": 5.745}, "sites": [["Li", "1a", 0, 0, 0], ["Pt", "2d", "1/3", "2/3", 0.2587], ["Cd", "1b", 0, 0, 0.5], ["Ga", "2d", "1/3", "2/3", 0.8084]], "relaxed_in": "r²SCAN", "starting_structure": "a calculated one from the Alexandria database"}, "ground_state": {"method": "r²SCAN", "program": "dft", "energy_above_hull_meV_per_atom": 10, "magnetic_order": "none"}, "notes_on_the_results": {"notes": ["The free electrons' plasma energy is 7.47 eV (7.8 across c and 6.7 along c). The plasmon is given for light polarised across c, where the crystal conducts best. That polarisation's ε₁ first rises through zero at 6.92 eV, but with an ε₂ of 4.2 that is too damped to count as a plasmon. With such a loss a zero counts only if its width is under a fifth of its energy, and this one's width is 4.26 eV. The lowest zero that is sharp, or has little loss, is the plasmon at 13.36 eV.", "Up to 8 eV, the mean ε₂ of the transitions between bands has a local peak of 8.0 at 3.4 eV. For light polarised across c, the ε₂ of the transitions between bands is already over 1 at 0.3 eV, the lowest energy that is looked at, so no onset is given. A clear window, in which it stays under 1 just above the plasmon, is looked for only where the plasmon lies under 5 eV.", "At 633 nm, depending on the polarisation, it reflects 80% across c and 73% along c, a contrast of 7 points.", "Between 0.5 and 5 eV, a small sphere of it in water absorbs with its most prominent peak at 2.82 eV, where its cross-section for each volume is 51 μm² per μm³ and ε is −3.7 + 5.1i for the polarisation that absorbs most. By 5 eV that cross-section has risen further, to 75. The sphere's plasmon needs ε₁ near −3.5 and a small ε₂.", "From 6.92 eV to 7.37 eV, ε₁ is negative for one polarisation and positive for another. But to count as hyperbolic it has to be larger in size than ε₂ in both, and no such range is 0.05 eV wide. Within that stretch it comes nearest at 7.16 eV, where ε is 0.30 + 4.6i across c and −0.78 + 5.5i along c."]}, "run_times": {"this_property": ["r²SCAN single point with independent-particle optics (6 atoms, 800 k-points, 83 bands, k·p interpolation between the k-points): 27 s on 4 vCPUs (AMD EPYC)."]}}